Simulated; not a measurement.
{"formula": "Tl2Cu2Hf3Se8", "space_group": "C2/m", "property": "relaxed structure and formation energy", "method": {"name": "r²SCAN+rVV10", "program": "our DFT code"}, "notes": ["A learned potential took the relaxation's first steps, and DFT finished it. No distortion of lower symmetry was looked for, except any that an order of spins or orbitals brings, so the crystal may be unstable against one.", "The values with spin–orbit coupling rest on a further run, with no atom moved. All the others leave it out. In our tests on six compounds, our DFT code and VASP differed by 0.01 eV per atom on average in the coupling's effect on the formation energy.", "The hull is built from a list of measured and predicted phases of these elements, in the same method. Most of those were relaxed by a learned potential and then loosely by DFT, which in a few left the potential's cell as it was.", "In our tests the cohesive energies of 22 transition metals missed by 0.4 eV per atom on average, and a compound carries its elements' errors in proportion.", "Without spin–orbit coupling, which lowers free atoms of Tl, Pb, Bi and Po, the cohesive energy is too high.", "A label such as Hf1 counts that element's sites, in the structure's order.", "Our list of phases has no other structure of this formula, so none was compared.", "r²SCAN+rVV10 puts Cu's and Ag's filled d levels too high, so such a compound's gap is typically 0.6 to 1.1 eV too narrow, and can close."], "values": {"formation_energy_eV_per_atom": -1.11, "energy_above_hull_meV_per_atom": 0, "cohesive_energy_eV_per_atom": 4.75, "band_gap_eV": 0.79, "gap_is_direct": false, "least_direct_gap_eV": 0.88, "density_g_per_cm3": 7.86, "volume_Å3_per_atom": 24.0, "magnetic_order": "none", "formation_energy_with_spin_orbit_eV_per_atom": -1.087, "band_gap_with_spin_orbit_eV": 0.75, "least_direct_gap_with_spin_orbit_eV": 0.84, "dimensions_of_bonding": 3, "is_polar": false, "nearest_neighbours_Å": {"Cu–Se": 2.41, "Hf–Se": 2.66, "Tl–Se": 3.27}, "neighbours": {"Tl": "8 Se at 3.27 to 3.64 Å and 2 Cu at 3.58 Å", "Cu": "4 Se (2 at 2.41 and 2 at 2.45 Å), 4 Hf (2 at 3.11 and 2 at 3.26 Å) and 2 Tl at 3.58 Å [CuSe₄ tetrahedron, angles 102 to 117°]", "Hf1": "6 Se (2 at 2.68 and 4 at 2.69 Å) and 4 Cu at 3.26 Å [HfSe₆ octahedron, angles 86 to 94°]", "Hf2": "6 Se at 2.66 to 2.70 Å and 2 Cu at 3.11 Å [HfSe₆ octahedron, angles 86 to 97°]", "Se1": "2 Cu at 2.45 Å, 2 Hf at 2.66 and 2.68 Å and 2 Tl at 3.27 Å", "Se2": "3 Hf (1 at 2.68 and 2 at 2.70 Å) and 1 Tl at 3.37 Å", "Se3": "1 Cu at 2.41 Å, 2 Hf at 2.69 Å and 3 Tl (2 at 3.32 and 1 at 3.64 Å)", "Se4": "1 Cu at 2.41 Å, 2 Hf at 2.67 Å and 2 Tl at 3.31 Å"}, "shortest_distances_of_other_pairs_Å": {"Tl–Tl": 3.8, "Cu–Cu": 3.8, "Hf–Hf": 3.8}, "lowest_mixture_of_other_formulas": [{"formula": "TlCuHf2Se5", "space_group": "Cmcm", "share_of_atoms": 0.6, "formation_energy_eV_per_atom": -1.185, "structure_is_by_analogy": true}, {"formula": "TlCuHfSe3", "space_group": "Cmcm", "share_of_atoms": 0.4, "formation_energy_eV_per_atom": -0.995, "structure_is_from": "the Materials Project"}], "energy_above_that_mixture_meV_per_atom": -1}, "structure": {"cell": {"a": 14.462, "b": 3.8, "c": 14.325, "beta": 113.88}, "sites": [["Tl", "4i", 0.1676, 0, 0.8009], ["Cu", "4i", 0.4586, 0, 0.8025], ["Hf", "2a", 0, 0, 0], ["Hf", "4i", 0.1562, 0, 0.3802], ["Se", "4i", 0.1448, 0, 0.1901], ["Se", "4i", 0.2003, 0, 0.5807], ["Se", "4i", 0.3906, 0, 0.041], ["Se", "4i", 0.4814, 0, 0.6452]], "relaxed_in": "r²SCAN+rVV10", "before_relaxation": {"source": "a calculated one from the Materials Project", "space_group": "C2/m", "cell": {"a": 14.933, "b": 3.822, "c": 14.503, "beta": 114.65}, "sites": [["Tl", "4i", 0.1685, 0, 0.8016], ["Cu", "4i", 0.4593, 0, 0.802], ["Hf", "2a", 0, 0, 0], ["Hf", "4i", 0.1551, 0, 0.3802], ["Se", "4i", 0.1432, 0, 0.1908], ["Se", "4i", 0.2048, 0, 0.5814], ["Se", "4i", 0.3927, 0, 0.0396], ["Se", "4i", 0.4797, 0, 0.6446]]}}, "notes_on_the_results": {"notes": ["Through its 8 Se, Tl shares faces with 2 Tl, edges with 2 Tl, 3 Cu and 6 Hf, and corners with 3 Cu and 5 Hf. Through its 4 Se, Cu shares edges with 3 Tl and 4 Hf, and corners with 3 Tl and 2 Cu (Cu–Se–Cu 102°). Through its 6 Se, Hf1 shares edges with 6 Tl, 4 Cu and 2 Hf, and corners with 4 Tl and 2 Hf (Hf–Se–Hf 138°). Through its 6 Se, Hf2 shares edges with 3 Tl, 2 Cu and 4 Hf, and corners with 3 Tl and 1 Hf (Hf–Se–Hf 138°).", "The formation energy is relative to hcp Tl, fcc Cu, hcp Hf and trigonal Se.", "The relaxed crystal is itself among the listed phases, one from the Materials Project, and the Materials Project or the COD lists a sample in its space group.", "No moments survive from a start with parallel spins.", "The band gap is indirect, from Γ to the zone-boundary point k = (0, 0, 0.5). At their nearest, the two edges' k-points lie 0.24 Å⁻¹ apart. The least direct gap lies at a point near k = (0.42, 0, −0.21). Here k is in the reciprocal axes of the conventional cell."], "on_the_method": {"known_error": "On compounds with a large volume per atom in our tests, it missed measured formation enthalpies by 0.06 eV per atom and volumes by 1.7% on average. Its competing phases and elements may have used any of our builds. Put on one zero, their energies agreed within 0.13 meV per atom in nine of ten, but about one magnetic run in fifty ended in another state."}}, "run_times": {"relaxation_and_ground_state": ["Our DFT code, r²SCAN+rVV10 single point, 2 runs (15 atoms): 11 s (36 k-points, spin-polarised) and 12 s (192 k-points) on 16 vCPUs (AMD EPYC).", "Our DFT code, r²SCAN+rVV10 single point (15 atoms, 40 k-points): 17 s on 4 vCPUs (AMD EPYC).", "Our DFT code, r²SCAN+rVV10 relaxation, 2 runs (15 atoms): 17 s (120 k-points, 2 steps) and 27 s (54 k-points, 8 steps) on 16 vCPUs (AMD EPYC).", "Our DFT code, r²SCAN+rVV10 single point with band energies, 3 runs (15 atoms, 80 k-points): from 10 s (bands at 10 k-points) to 24 s (bands at 131 k-points) on 16 vCPUs (AMD EPYC), summing to 55 s.", "Our DFT code, r²SCAN+rVV10+SOC single point with band energies (15 atoms, 40 k-points, bands at 12 k-points): 35 s on 16 vCPUs (AMD EPYC).", "Together these used 43 vCPU-minutes."]}}